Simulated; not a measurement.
{"formula": "TiP2", "space_group": "Pnma", "property": "electric field gradients and quadrupole couplings", "method": {"name": "r²SCAN", "program": "dft", "known_error": "In our tests on 74 crystals, 83 quadrupole couplings of various elements lay typically 10% from the measured ones, and within 25% four times in five, though small ones can be far off."}, "notes": ["The gradients are for atoms at rest. Vzz is the tensor's principal value of largest size. A coupling is the size of eQVzz/h, for the isotope's tabulated quadrupole moment Q (Stone, IAEA, INDC(NDS)-0833, 2021). A site's number counts its element's sites in the structure's order."], "caution": "Some of these results are doubtful; see the notes after them.", "values": {"sites": {"Ti": {"Vzz_1e21_V_per_m2": -1.8, "asymmetry": 0.36, "Vzz_axis": "towards a neighbouring P", "isotope": "49Ti", "quadrupole_coupling_size_MHz": 10.8, "highest_NQR_line_MHz": 2.28}, "P1": {"Vzz_1e21_V_per_m2": -2.14, "asymmetry": 0.75}, "P2": {"Vzz_1e21_V_per_m2": -9.22, "asymmetry": 0.05}}}, "structure": {"cell": {"a": 6.158, "b": 3.35, "c": 8.267}, "sites": [["Ti", "4c", 0.2328, 0.25, 0.166], ["P", "4c", 0.0883, 0.25, 0.8624], ["P", "4c", 0.1208, 0.25, 0.46]], "relaxed_in": "r²SCAN", "starting_structure": "a calculated one from the Materials Project"}, "ground_state": {"method": "r²SCAN", "program": "dft", "energy_above_hull_meV_per_atom": 0, "magnetic_order": "none"}, "notes_on_the_results": {"notes": ["At P1 and P2, a coarser mesh of k-points may change the gradient by up to a quarter, or by 0.04 × 10²¹ V/m² where it is small."]}, "run_times": {"this_property": ["r²SCAN single point with electric field gradients (12 atoms, 1,120 k-points): 7 s on 16 vCPUs (AMD EPYC).", "r²SCAN single point with electric field gradients (12 atoms, 528 k-points): 12 s on 4 vCPUs (AMD EPYC).", "Together these used 2.7 vCPU-minutes."]}}